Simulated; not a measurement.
{"formula": "VAuZn", "space_group": "Cmcm", "property": "relaxed structure and formation energy", "method": {"name": "r²SCAN", "program": "our DFT code", "known_error": "On magnetic metals in our tests, it missed measured formation enthalpies by 0.08 eV per atom and volumes by 2% on average. Its competing phases and elements may have used any of our builds. Put on one zero, their energies agreed within 0.13 meV per atom in nine of ten, but about one magnetic run in fifty ended in another state."}, "notes": ["A learned potential took the relaxation's first steps, and DFT finished it. No distortion of lower symmetry was looked for, except any that an order of spins or orbitals brings, so the crystal may be unstable against one.", "The values with spin–orbit coupling rest on a further run, with no atom moved and the spins started along c. All the others leave it out. In our tests on six compounds, our DFT code and VASP differed by 0.01 eV per atom on average in the coupling's effect on the formation energy.", "The hull is built from a list of measured and predicted phases of these elements, in the same method. Most of those were relaxed by a learned potential and then loosely by DFT, which in a few left the potential's cell as it was.", "In our tests the cohesive energies of 22 transition metals missed by 0.4 eV per atom on average, and a compound carries its elements' errors in proportion.", "The states at the Fermi level are averaged over about 0.1 eV.", "The formation energy is relative to bcc V, fcc Au and hcp Zn.", "Our list of phases has no other structure of this formula, so none was compared.", "r²SCAN's large moments on V made several metals' volumes over 5% too large in our tests."], "caution": "Some of these results are doubtful; see the notes after them.", "values": {"formation_energy_eV_per_atom": -0.192, "energy_above_hull_meV_per_atom": 0, "cohesive_energy_eV_per_atom": 3.38, "band_gap_eV": 0.0, "states_at_fermi_level_per_eV_per_atom": 0.55, "unenhanced_sommerfeld_coefficient_mJ_per_K2_per_mol_of_atoms": 1.3, "density_g_per_cm3": 11.48, "volume_Å3_per_atom": 15.1, "magnetic_order": "antiferromagnetic", "kind_of_order_is_decided_in_this_method": true, "net_moment_μB_per_formula_unit": 0.0, "formation_energy_with_spin_orbit_eV_per_atom": -0.212, "band_gap_with_spin_orbit_eV": 0.0, "states_at_fermi_level_with_spin_orbit_per_eV_per_atom": 0.56, "dimensions_of_bonding": 3, "is_polar": false, "nearest_neighbours_Å": {"Au–Zn": 2.68, "V–V": 2.69}, "neighbours": {"V": "4 V at 2.69 Å, 4 Zn (2 at 2.74 and 2 at 2.87 Å) and 4 Au (2 at 2.79 and 2 at 2.83 Å) [cuboctahedron]", "Au": "6 Zn (4 at 2.68 and 2 at 2.84 Å), 4 V (2 at 2.79 and 2 at 2.83 Å) and 2 Au at 2.91 Å [cuboctahedron]", "Zn": "6 Au (4 at 2.68 and 2 at 2.84 Å), 4 V (2 at 2.74 and 2 at 2.87 Å) and 2 Zn at 2.92 Å [cuboctahedron]"}, "lowest_mixture_of_other_formulas": [{"formula": "AuZn", "space_group": "P2_13", "share_of_atoms": 0.476, "formation_energy_eV_per_atom": -0.232, "structure_is_by_analogy": true}, {"formula": "V3Au", "space_group": "Pm-3n", "share_of_atoms": 0.381, "formation_energy_eV_per_atom": -0.121, "structure_is_from": "the Materials Project"}, {"formula": "VZn2", "space_group": "I4/mmm", "share_of_atoms": 0.143, "formation_energy_eV_per_atom": -0.12, "structure_is_from": "Alexandria"}], "energy_above_that_mixture_meV_per_atom": -19}, "structure": {"cell": {"a": 3.672, "b": 12.597, "c": 3.917}, "sites": [["V", "4c", 0, 0.2477, 0.25], ["Au", "4c", 0, 0.9144, 0.25], ["Zn", "4c", 0, 0.5862, 0.25]], "relaxed_in": "r²SCAN", "before_relaxation": {"source": "a calculated one from the Alexandria database", "space_group": "Cmcm", "cell": {"a": 3.657, "b": 12.779, "c": 3.878}, "sites": [["V", "4c", 0, 0.2472, 0.25], ["Au", "4c", 0, 0.9128, 0.25], ["Zn", "4c", 0, 0.5885, 0.25]]}}, "notes_on_the_results": {"notes": ["The AuZn in the mixture lies 10 meV per atom below a measured form, which is in space group Pm-3m (COD 1510322).", "Only some starts reach its moments, and DFT often gives such a metal moments that the real one lacks, so this one's may not be real."]}, "run_times": {"relaxation_and_ground_state": ["The learned potential PET-OMat, first guess at the structure, which DFT may not use (6 atoms): 10 s on 4 vCPUs (AMD EPYC).", "Our DFT code, r²SCAN single point, 21 runs: from 8 s (6 atoms, 400 k-points, light settings) to 47 s (12 atoms, 200 k-points, spin-polarised, light settings) on 4 vCPUs (AMD EPYC), summing to 6.7 min.", "Our DFT code, r²SCAN single point, 9 runs (12 atoms, spin-polarised): from 11 s (225 k-points, light settings) to 20 s (270 k-points, light settings) on 16 vCPUs (AMD EPYC), summing to 2.1 min.", "Our DFT code, r²SCAN relaxation (6 atoms, 400 k-points, 7 steps): 17 s on 4 vCPUs (AMD EPYC).", "Our DFT code, r²SCAN relaxation, 5 runs (spin-polarised): from 11 s (6 atoms, 400 k-points, 6 steps) to 36 s (12 atoms, 200 k-points, 6 steps) on 16 vCPUs (AMD EPYC), summing to 1.8 min.", "Our DFT code, r²SCAN single point with band energies (12 atoms, 480 k-points, bands at 237 k-points, spin-polarised): 25 s on 16 vCPUs (AMD EPYC).", "Our DFT code, r²SCAN single point with density of states (12 atoms, 120 k-points, 960-point k-mesh for the density of states, spin-polarised): 22 s on 16 vCPUs (AMD EPYC).", "Our DFT code, r²SCAN+SOC single point with density of states (12 atoms, 120 k-points, 960-point k-mesh for the density of states): 61 s on 16 vCPUs (AMD EPYC).", "Together these used 2.0 vCPU-hours."]}}